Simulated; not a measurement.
{"formula": "Zr2Ti3Ir", "space_group": "R-3m", "property": "electric field gradients and quadrupole couplings", "method": {"name": "r²SCAN", "program": "dft", "known_error": "These runs use's own PAW data, which differ from the ground state's."}, "notes": ["The gradients are for atoms at rest. Vzz is the tensor's principal value of largest size. A coupling is the size of eQVzz/h, for the isotope's tabulated quadrupole moment Q (Stone, IAEA, INDC(NDS)-0833, 2021).", "Spin–orbit coupling is left out, which can move the gradients at and beside Ir. In our tests it moved some heavy elements' by next to nothing, and Bi's in Bi₂Se₃ by over half."], "caution": "Some of these results are doubtful; see the notes after them.", "structure": {"cell": {"a": 5.592, "c": 12.179}, "sites": [["Zr", "6c", 0, 0, 0.3755], ["Ti", "9d", 0.5, 0, 0.5], ["Ir", "3a", 0, 0, 0]], "relaxed_in": "r²SCAN", "starting_structure": "a guess, made by putting other elements into another crystal's structure, and relaxing or resizing it with learned potentials"}, "values": {"sites": {"Zr": {"Vzz_1e21_V_per_m2": 6.17, "asymmetry": 0.0, "isotope": "91Zr", "quadrupole_coupling_size_MHz": 26.3, "highest_NQR_line_MHz": 7.88}, "Ti": {"Vzz_1e21_V_per_m2": -2.82, "asymmetry": 0.42, "isotope": "49Ti", "quadrupole_coupling_size_MHz": 16.8, "highest_NQR_line_MHz": 3.54}, "Ir": {"Vzz_1e21_V_per_m2": 25.1, "asymmetry": 0.0, "Vzz_axis": "along c", "isotope": "191Ir", "quadrupole_coupling_size_MHz": 494, "highest_NQR_line_MHz": 247}}}, "ground_state": {"method": "r²SCAN", "program": "dft", "energy_above_hull_meV_per_atom": 0, "magnetic_order": "none"}, "notes_on_the_results": {"notes": ["By Löwdin's projections in the DFT code, Ir's d orbitals hold 7.98 electrons, and dxy + dx²−y² − (dxz + dyz)/2 − dz² is −0.01, with z along the axis of Vzz. These counts move charge from anions to cations, so they compare only between sites with like neighbours, and to about 0.03 electron. A positive imbalance makes Vzz more positive, but uneven p orbitals, which aren't counted, often outweigh it.", "The gradient at Ir is less sure than the known error says.", "At Zr and Ti, a coarser mesh of k-points may change the gradient by up to a quarter, or by 0.04 × 10²¹ V/m² where it is small.", "The remaining notes are on the crystal's structure and ground state.", "Learned potentials relaxed some other structures of this formula and put them higher, and DFT didn't calculate them, so one may still be lower."]}, "run_times": {"this_property": ["r²SCAN single point with electric field gradients (6 atoms, 16×16×16 k-mesh): 1.7 min on 4 vCPUs (Intel Xeon).", "r²SCAN single point with electric field gradients on a coarser k-mesh as a check (6 atoms, 12×12×12 k-mesh): 32 s on 4 vCPUs (Intel Xeon).", "r²SCAN single point (6 atoms, 784 k-points): 14 s on 4 vCPUs (AMD EPYC).", "Together these used 9.7 vCPU-minutes."]}}